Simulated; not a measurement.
{"series": "Binding of C₅H₇NO₄²⁻, to give M(II) with 1 × L-glutamate, at a net charge of 0", "what_changes": "the element M", "about": "These values are gathered from the members' own records, and the series may have further members that aren't given here. A pair of members is compared in the methods that have both. The methods disagree on it if two put it in opposite orders, each by more than any stated margin, and it's otherwise too close to tell if one is within that margin. Signs are counted likewise. A percentage is null where the mean size is within the margin. Agreement between methods doesn't show that they're right.", "quantities": [{"quantity": "log₁₀ K of binding, with 12 outer waters", "methods_and_checks": ["Single points in def2-TZVPD and SMD water, with any CCSD(T) in a local approximation (DLPNO) and near its basis limit, on B3LYP-D4's structures and vibrations of the lowest forms that a learned potential proposed, at 25 °C. Any CCSD(T) has ωB97M-V's outer waters. All methods share their arrangements, which scatter by about 6 kJ/mol a solute, so small differences between members may be chance. Against 553 binding constants that were measured, or follow from measured constants, ωB97M-V's values with 12 outer waters were 2.5 powers of ten off on average (50% of their mean size), with a mean error of +1.8. The other methods' average misses were: PBE0-D3(BJ) 3.3, r²SCAN-D4 2.9, CCSD(T) 2.5 (on 131). Between like-charged cases that differ only in the ion or the ligand, the 2741 changes were off by 67% of their measured mean size, and 92% of the 1754 of a power of ten or more had the right sign. Within one oxidation state, the 2708 changes were off by 67% of their measured mean size, and 92% of the 1736 of a power of ten or more had the right sign. The check of ωB97M-V, whose marks were 2 powers of ten, 50% and 85%, was missed."], "members": [{"member": "Co", "note": "[Co(H₂O)₆]²⁺ + C₅H₇NO₄²⁻ ⇌ [Co(C₅H₇NO₄)(H₂O)₃] + 3 H₂O.", "ωB97M-V": 10.0, "PBE0-D3(BJ)": 12.0, "r²SCAN-D4": 11.1}, {"member": "Ni", "note": "[Ni(H₂O)₆]²⁺ + C₅H₇NO₄²⁻ ⇌ [Ni(C₅H₇NO₄)(H₂O)₃] + 3 H₂O.", "ωB97M-V": 9.5, "PBE0-D3(BJ)": 11.7, "r²SCAN-D4": 10.3}, {"member": "Cu", "note": "[Cu(H₂O)₆]²⁺ + C₅H₇NO₄²⁻ ⇌ [Cu(C₅H₇NO₄)(H₂O)₃] + 3 H₂O.", "ωB97M-V": 10.1, "PBE0-D3(BJ)": 12.2, "r²SCAN-D4": 11.9}, {"member": "Zn", "note": "[Zn(H₂O)₆]²⁺ + C₅H₇NO₄²⁻ ⇌ [Zn(C₅H₇NO₄)(H₂O)₄] + 2 H₂O.", "ωB97M-V": 8.5, "PBE0-D3(BJ)": 10.0, "r²SCAN-D4": 9.1}], "agreement": {"margin": 0.5, "all methods": {"on_each_member's_sign": {"agree": 4, "disagree": 0}, "on_each_pair's_order": {"agree": 3, "disagree": 0, "too_close_to_tell": 3}}, "PBE0-D3(BJ) against ωB97M-V": {"on_each_member's_sign": {"agree": 4, "disagree": 0}, "on_each_pair's_order": {"agree": 3, "disagree": 0, "too_close_to_tell": 3}, "mean_difference": 1.95, "mean_absolute_difference_as_percent_of_the_mean_size": 20.5, "mean_absolute_difference_in_changes_between_members_as_percent_of_their_mean_size": 41.5}, "r²SCAN-D4 against ωB97M-V": {"on_each_member's_sign": {"agree": 4, "disagree": 0}, "on_each_pair's_order": {"agree": 4, "disagree": 0, "too_close_to_tell": 2}, "mean_difference": 1.08, "mean_absolute_difference_as_percent_of_the_mean_size": 11.3, "mean_absolute_difference_in_changes_between_members_as_percent_of_their_mean_size": 73.6}}}, {"quantity": "log₁₀ K of binding, with no outer waters", "methods_and_checks": ["Single points in def2-TZVPD and SMD water, with any CCSD(T) in a local approximation (DLPNO) and near its basis limit, on B3LYP-D4's structures and vibrations of the lowest forms that a learned potential proposed, at 25 °C. Each species' form was chosen by ωB97M-V, allowing for outer waters, and so needn't be its lowest without them, or in another method. Against 553 binding constants that were measured, or follow from measured constants, ωB97M-V's values with no outer waters were 9.3 powers of ten off on average (185% of their mean size), with a mean error of +9.3. The other methods' average misses were: PBE0-D3(BJ) 10.0, r²SCAN-D4 10.1, LC-ωPBE-D3(BJ) 10.4, CCSD(T) 9.1 (on 188). Between like-charged cases that differ only in the ion or the ligand, the 2741 changes were off by 121% of their measured mean size, and 93% of the 1754 of a power of ten or more had the right sign. Within one oxidation state, the 2708 changes were off by 120% of their measured mean size, and 93% of the 1736 of a power of ten or more had the right sign. The check of ωB97M-V, whose marks were 2 powers of ten, 50% and 85%, was missed."], "members": [{"member": "Co", "note": "[Co(H₂O)₆]²⁺ + C₅H₇NO₄²⁻ ⇌ [Co(C₅H₇NO₄)(H₂O)₃] + 3 H₂O.", "ωB97M-V": 20.3, "PBE0-D3(BJ)": 21.2, "r²SCAN-D4": 20.8, "LC-ωPBE-D3(BJ)": 22.3}, {"member": "Ni", "note": "[Ni(H₂O)₆]²⁺ + C₅H₇NO₄²⁻ ⇌ [Ni(C₅H₇NO₄)(H₂O)₃] + 3 H₂O.", "ωB97M-V": 21.9, "PBE0-D3(BJ)": 22.8, "r²SCAN-D4": 22.6, "LC-ωPBE-D3(BJ)": 24.1}, {"member": "Cu", "note": "[Cu(H₂O)₆]²⁺ + C₅H₇NO₄²⁻ ⇌ [Cu(C₅H₇NO₄)(H₂O)₃] + 3 H₂O.", "ωB97M-V": 22.9, "PBE0-D3(BJ)": 25.1, "r²SCAN-D4": 26.1, "LC-ωPBE-D3(BJ)": 26.3}, {"member": "Zn", "note": "[Zn(H₂O)₆]²⁺ + C₅H₇NO₄²⁻ ⇌ [Zn(C₅H₇NO₄)(H₂O)₃] + 3 H₂O.", "ωB97M-V": 16.4, "PBE0-D3(BJ)": 18.7, "r²SCAN-D4": 17.2, "LC-ωPBE-D3(BJ)": 19.5}], "agreement": {"margin": 0.5, "all methods": {"on_each_member's_sign": {"agree": 4, "disagree": 0}, "on_each_pair's_order": {"agree": 6, "disagree": 0}}, "PBE0-D3(BJ) against ωB97M-V": {"on_each_member's_sign": {"agree": 4, "disagree": 0}, "on_each_pair's_order": {"agree": 6, "disagree": 0}, "mean_difference": 1.58, "mean_absolute_difference_as_percent_of_the_mean_size": 7.7, "mean_absolute_difference_in_changes_between_members_as_percent_of_their_mean_size": 26.1}, "r²SCAN-D4 against ωB97M-V": {"on_each_member's_sign": {"agree": 4, "disagree": 0}, "on_each_pair's_order": {"agree": 6, "disagree": 0}, "mean_difference": 1.3, "mean_absolute_difference_as_percent_of_the_mean_size": 6.4, "mean_absolute_difference_in_changes_between_members_as_percent_of_their_mean_size": 38.9}, "LC-ωPBE-D3(BJ) against ωB97M-V": {"on_each_member's_sign": {"agree": 4, "disagree": 0}, "on_each_pair's_order": {"agree": 6, "disagree": 0}, "mean_difference": 2.68, "mean_absolute_difference_as_percent_of_the_mean_size": 13.1, "mean_absolute_difference_in_changes_between_members_as_percent_of_their_mean_size": 24.2}}}, {"quantity": "the product's shortest bond from the centre to that ligand, in Å", "methods_and_checks": ["B3LYP-D4 in C-PCM water, with no outer waters. Each species' form was chosen by ωB97M-V, allowing for outer waters, and so needn't be its lowest without them, or in another method."], "members": [{"member": "Co", "note": "In [Co(C₅H₇NO₄)(H₂O)₃].", "B3LYP-D4": 2.059}, {"member": "Ni", "note": "In [Ni(C₅H₇NO₄)(H₂O)₃].", "B3LYP-D4": 2.041}, {"member": "Cu", "note": "In [Cu(C₅H₇NO₄)(H₂O)₃].", "B3LYP-D4": 1.963}, {"member": "Zn", "note": "In [Zn(C₅H₇NO₄)(H₂O)₃].", "B3LYP-D4": 2.067}]}]}